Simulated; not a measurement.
{"formula": "RuAu5Zn6", "space_group": "Cmmm", "property": "optical response and colour of a metal", "method": {"name": "r²SCAN", "program": "dft", "known_error": "In our tests on 21 metals, its reflectance near 633 nm missed the measured one by 4 percentage points in the median, but by 19 to 28 in copper, TiN and AuAl₂, and in an earlier test by 38 in VN."}, "notes": ["The spectrum is that of independent particles, without local fields or spin–orbit coupling. The free electrons' damping isn't calculated, but taken as 0.1 eV. The transitions between bands are smeared by 0.1 eV, and their lifetimes, which would smooth peaks and dips, are left out.", "A reflectance is a flat surface's at normal incidence, and the colour is that of its mirror reflection in daylight. They and ε are means over polarisations. The film is free-standing and has that mean ε, and the sunlight is AM1.5G. The sphere is far smaller than the wavelength, and a value for a range is a mean over photon energy.", "r²SCAN puts the filled d bands of Au too high, so any transitions from them begin too low, in a true metal by some tenths of an eV.", "The lowest plasmon is taken as the first energy at which ε₁ rises through zero with an ε₂ under 2, or under 5 if that zero is sharp."], "structure": {"cell": {"a": 4.085, "b": 12.354, "c": 7.236}, "sites": [["Ru", "2a", 0, 0, 0], ["Au", "2d", 0, 0, 0.5], ["Au", "4i", 0, 0.3322, 0], ["Au", "4j", 0, 0.3298, 0.5], ["Zn", "4l", 0, 0.5, 0.2389], ["Zn", "8n", 0, 0.1592, 0.2436]], "relaxed_in": "r²SCAN", "starting_structure": "a calculated one from the Alexandria database"}, "values": {"unscreened_plasma_energy_of_free_electrons_eV": 5.47, "least_unscreened_plasma_energy_over_polarisations_eV": 4.31, "polarisation_of_plasmon_and_onset": "along c", "lowest_plasmon_eV": null, "interband_onset_eV": null, "reflectance_percent": {"450 nm": 56, "550 nm": 56, "633 nm": 62, "650 nm": 64}, "permittivity_at_633_nm": {"ε1": -8.5, "ε2": 15}, "interband_ε2": {"0.5 eV": 117, "0.75 eV": 74, "1 eV": 45, "1.25 eV": 27, "1.5 eV": 20, "2 eV": 14, "3 eV": 12, "5 eV": 6.7}, "plasmonic_quality_−ε1/ε2_at_633_nm": 0.58, "colour_CIELAB": {"L*": 80, "a*": 4, "b*": 1, "C*": 4}, "sunlight_absorbed_by_an_opaque_piece_percent": 31, "daylight_through_a_10_nm_film_percent": 28, "width_of_hyperbolic_range_eV": 0.0, "absorption_of_a_small_sphere_in_water_um2_per_um3": {"400 to 700 nm": 18, "700 to 1350 nm": 3.9}, "mean_interband_ε2_from_800_to_2500_nm": 52}, "ground_state": {"method": "r²SCAN", "program": "dft", "energy_above_hull_meV_per_atom": 38, "magnetic_order": "none"}, "notes_on_the_results": {"notes": ["The free electrons' plasma energy is 5.47 eV (5.3 along a, 4.3 along b and 6.6 along c). The plasmon is given for light polarised along c, where the crystal conducts best. That polarisation's ε₁ first rises through zero at 8.16 eV, but with an ε₂ of 3.2 that is too damped to count as a plasmon. With such a loss a zero counts only if its width is under a fifth of its energy, and this one's width is 6.74 eV. That polarisation has no plasmon up to 23 eV.", "For light polarised along c, the ε₂ of the transitions between bands is already over 1 at 0.3 eV, the lowest energy that is looked at, so no onset is given.", "At 633 nm, by axis, ε is −4.0 + 14i along a, −10 + 16i along b and −11 + 15i along c. Depending on the polarisation, it reflects 55% along a, 65% along b and 67% along c, a contrast of 13 points by the unrounded values.", "The absorption of a small sphere of it in water has no strong, clear peak between 0.5 and 5 eV, but rises to 80 μm² per μm³ by 5 eV. The sphere's plasmon needs ε₁ near −3.5 and a small ε₂.", "From 7.88 eV to 7.95 eV, ε₁ is negative for one polarisation and positive for another. But to count as hyperbolic it has to be larger in size than ε₂ in both, and no such range is 0.05 eV wide. Within that stretch it comes nearest at 7.92 eV, where ε is 0.00 + 3.5i along a, −0.03 + 3.4i along b and −0.17 + 3.3i along c."]}, "run_times": {"this_property": ["r²SCAN single point with independent-particle optics (12 atoms, 324 k-points, 155 bands, k·p interpolation between the k-points): 2.9 min on 4 vCPUs (AMD EPYC)."]}}